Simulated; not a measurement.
{"step": "Ru(CO)3* → Ru(CO)2* + CO*", "face": "Ru(10-15)", "about": "Part of a network of reactions for the thermal atomic layer deposition of Ru on itself. The slab was cut from the crystal at rev-vdW-DF2's lattice (a = 2.711, c = 4.276 Å), and is 7.2 Å thick, with its lowest 50% of atoms held. It has narrow (0001) terraces, between steps of both close-packed sorts. In rev-vdW-DF2's tests of this slab with Cl, CO and an adatom, a finer k-mesh than the energies' moved an energy of adsorption by up to 0.01 eV (0.6%), a wider cell (where the site was the same) by 0.01 eV (0.6%), and more held layers by 0.13 eV (7.0%), where the percentages are of those energies' mean size.", "method": "Plane-wave PAW DFT in our DFT code. rev-vdW-DF2 made the structures and vibrations, from starts that learned potentials proposed, and r²SCAN+rVV10, optB88-vdW and RPBE are single points on those structures. optB88-vdW is close kin to rev-vdW-DF2, so their agreement shows little, and RPBE has no dispersion, so it binds large fragments too weakly. A star marks what is adsorbed. Each fragment is alone in its cell on a clean face, where a film that grows is crowded and rough. Energies are electronic, with no zero-point energy unless they say so. The slab is Ru80, with its lowest 40 atoms held, in a cell of 1.35 nm² by 22.5 Å, with a dipole correction. Its k-mesh is 2×2 shifted for structures and 3×3 for energies, which are extrapolated from a Gaussian smearing of 0.2 eV. Each energy had a search for lower electronic states. rev-vdW-DF2's also tested for a magnet, and the other methods have spin only where it found one. Wavenumbers are with the slab held still, so by the reduced mass the stretch of a bond to one of its atoms is too low, by up to about half where that atom is much the lighter. Reactants and products are each at their lowest found, and apart, from runs that aren't among those timed here. Atoms count as bonded within 1.22 times the sum of their covalent radii plus 0.1 Å, and hollows of different stacking aren't told apart.", "search": "The learned potential PET-MAD began 18 scans and 40 guesses with the bonds half made, and refined the lowest, which it also tried at 24 other places. Another learned potential climbed from 32 copies of the lowest tops. DFT tried 4 of the lowest paths, and a lower one may exist. Moves between sites and conformers are taken to be faster than the step. One calculator jumped between all these structures, which is the likely cause of any warning on its trajectory's energy.", "known_errors": ["Against 15 barriers of small molecules on Ru, Rh, Ir and NiAl, derived from measurements (three are those of functionals that match molecular beams, one of them RPBE), the mean absolute error was 0.41 eV (46% of the mean size) in rev-vdW-DF2, 0.50 (55%) in r²SCAN+rVV10, 0.35 (39%) in optB88-vdW and 0.16 (18%) in RPBE. On average rev-vdW-DF2 put the 7 from the gas 0.56 eV (77%) too low, the 5 splittings on the surface 0.29 eV (31%) too low and the 3 recombinations 0.28 eV (22%) too high. In rev-vdW-DF2, 29 differences between them of over 0.2 eV (0.87 on average) were 58% off, and 86% had the right sign. So rev-vdW-DF2 missed our pass mark (0.2 eV and 25%, with differences under 50% off and 85% right in sign). RPBE met it. Trends between faces are barely tested. No measured case had a halogen, a precursor or a large ligand, or was on Mo or a silicide.", "In all 26 whole reactions that were checked against tabulated enthalpies (of metal halides, carbonyls and RuO₄), all four methods put the way from the gaseous precursor to the film too far uphill, by a mean 1.6 to 1.9 eV a molecule (47% to 57% of the mean size). Their spread doesn't show this error, and how it's shared among the steps is unknown.", "A random 162 steps were searched again on PET-MAD alone, about three times as hard and from another seed. In rev-vdW-DF2 its top was over 0.1 eV lower (about 14% of a typical barrier) in 24, and that much higher in 11. Only 10 of the lower ones were converged saddles that lead to the products, and those were at most 0.5 eV lower.", "As a test of the program alone, VASP made r²SCAN+rVV10 single points on the same structures for 1099 steps of smaller fragments without spin. Its barriers differed from our DFT code's by a mean 0.004 eV (0.6% of their mean size), and by at most 0.03."], "outcome": "The top is a saddle that was converged on DFT's forces, with a negative curvature along its mode. DFT relaxations from its two sides gave the structures before and after it. Those could stop at 0.05 eV/Å, so either may be a shelf and no true minimum.", "top_above_the_reactants_eV": {"rev-vdW-DF2": 0.03, "r²SCAN+rVV10": 0.05, "optB88-vdW": 0.03, "RPBE": 0.01, "range": "0.04 eV, of values near zero (0.02 eV without RPBE)"}, "reaction_energy_eV": {"rev-vdW-DF2": -0.32, "r²SCAN+rVV10": -0.32, "optB88-vdW": -0.2, "RPBE": -0.12, "range": "0.20 eV, 83% of their mean size (0.12 eV without RPBE)", "signs": "agree"}, "rates": {"about": "By transition-state theory, at kT/h over the highest in free energy of the top and the two sides, with no tunnelling, diffusion or count of equivalent paths. Where two fragments meet, a constant is per site, and is to be multiplied by both coverages. The adsorbate's atoms vibrate harmonically on a rigid slab, with imaginary modes and those under 50 cm⁻¹ raised to that, which understates the entropy of what is loosely bound.", "°C": [200, 300, 400], "forward": {"rev-vdW-DF2_zero_point_change_to_the_top_eV": -0.03, "rev-vdW-DF2_prefactor_over_the_top_at_300_°C_per_s": "1.0e+13", "log10_rate_constant_per_s": {"rev-vdW-DF2": [12.9, 13.0, 13.0], "r²SCAN+rVV10": [12.8, 12.8, 12.9], "optB88-vdW": [13.0, 13.0, 13.1], "RPBE": [13.0, 13.1, 13.1], "range": [0.2, 0.3, 0.2], "range_without_RPBE": [0.2, 0.2, 0.2]}}, "backward": {"rev-vdW-DF2_zero_point_change_to_the_top_eV": 0.02, "rev-vdW-DF2_prefactor_over_the_top_at_300_°C_per_s": "3.7e+13", "log10_rate_constant_per_s": {"rev-vdW-DF2": [9.6, 10.3, 10.8], "r²SCAN+rVV10": [9.4, 10.2, 10.7], "optB88-vdW": [10.8, 11.3, 11.7], "RPBE": [11.8, 12.1, 12.4], "range": [2.4, 1.9, 1.7], "range_without_RPBE": [1.4, 1.1, 1.0]}}}, "in_rev-vdW-DF2": {"apart": {"Ru(CO)3*": "Ru to 5 Ru; C to 1 Ru (×2); O to 1 Ru", "Ru(CO)2*": "Ru to 5 Ru; C to 1 Ru; C to 2 Ru", "CO*": "C to 3 Ru; O to 2 Ru"}, "along_the_path": {"before": {"eV_against_the_top_on_the_structures_mesh": -0.04, "parting_Ru1–C4_Å": 1.98, "bonded": "Ru to 5 Ru; C to 1 Ru (×2); O to 1 Ru"}, "top": {"eV_against_the_top_on_the_structures_mesh": 0.0, "parting_Ru1–C4_Å": 2.19, "bonded": "Ru to 5 Ru; C to 1 Ru (×2); O to 1 Ru"}, "after": {"eV_against_the_top_on_the_structures_mesh": -0.21, "parting_Ru1–C4_Å": 3.48, "bonded": "Ru to 5 Ru; C to 1 Ru (×2); C to 2 Ru"}}, "at_the_top": {"bonds_to_the_slab_Å": {"Ru1–Ru(s)": [2.6, 2.67, 2.71, 2.81, 2.89], "C2–Ru(s)": [2.02], "O3–Ru(s)": [2.38], "C4–Ru(s)": [1.96]}, "own_bonds_Å": {"Ru1–C2": 2.02, "C2–O3": 1.22, "Ru1–C4": 2.19, "C4–O5": 1.18, "Ru1–C6": 1.9, "C6–O7": 1.16}, "bader_charge_e": -0.76, "bader_charges_e": {"Ru1": 0.42, "C2": 0.56, "O3": -1.1, "C4": 0.71, "O5": -1.07, "C6": 0.83, "O7": -1.1}, "work_function_eV": {"clean": 4.87, "with_it": 5.37}, "d_band_centre_of_the_bonded_atoms_when_clean_eV": -1.43, "largest_move_of_a_slab_atom_Å": 0.09, "wavenumbers_cm-1": "64i 40 47 67 87 98 140 157 175 217 317 340 343 366 392 412 463 512 1525 1790 1910", "structure_Å": "Ru1 0.00 0.00 0.80; C2 -1.97 0.29 1.16; O3 -2.87 0.71 1.86; C4 1.22 -1.71 1.43; O5 0.81 -2.27 2.38; C6 0.62 1.28 2.05; O7 0.89 2.08 2.85; Ru(s) -0.10 1.18 -1.51; Ru(s) 0.18 -1.57 -1.52; Ru(s) -2.16 -0.46 -0.70; Ru(s) 2.12 1.41 -0.11; Ru(s) 2.42 -1.32 -0.07; Ru(s) -4.42 0.70 0.05"}}, "run_times": ["a search for a fragment's poses with the learned potential PET-MAD (87 atoms): 763 s on 16 vCPUs (AMD EPYC).", "a search for a step's saddles with the learned potential PET-MAD (87 atoms): 1,182 s on 16 vCPUs (AMD EPYC).", "rev-vdW-DF2 search for a saddle and its ends in our DFT code, with the learned potential PET-MAD choosing the steps, 2 runs (87 atoms): 1,672 to 2,065 s each on 16 vCPUs (AMD EPYC, Intel Xeon).", "rev-vdW-DF2 relaxation of a slab in our DFT code (80 atoms): 45 s on 16 vCPUs (AMD EPYC).", "rev-vdW-DF2 single point on a slab in our DFT code, with a search for lower electronic states, 3 runs (80 to 87 atoms): 29 to 454 s each on 16 vCPUs (AMD EPYC).", "r²SCAN+rVV10 single point on a slab in our DFT code, with a search for lower electronic states, 2 runs (80 to 87 atoms): 156 to 352 s each on 16 vCPUs (AMD EPYC).", "optB88-vdW single point on a slab in our DFT code, with a search for lower electronic states, 2 runs (80 to 87 atoms): 54 to 129 s each on 16 vCPUs (AMD EPYC, Intel Xeon).", "RPBE single point on a slab in our DFT code, with a search for lower electronic states, 2 runs (80 to 87 atoms): 37 to 72 s each on 16 vCPUs (AMD EPYC, Intel Xeon).", "searches for saddles and their ends with a learned potential, and not DFT (87 atoms): 48 s on one shared H100.", "rev-vdW-DF2 force constants of an adsorbate by finite differences in our DFT code, 2 runs (87 atoms): 726 to 1,001 s each on 16 vCPUs (Intel Xeon)."]}